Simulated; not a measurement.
{"formula": "ReTe2Cl12", "space_group": "P-1", "property": "lattice thermal conductivity", "of": {"temperature_K": 300}, "method": {"name": "the phonons' Boltzmann equation with three-phonon, four-phonon and isotope scattering but none by spins, and wave-like tunnelling between branches, on forces from r²SCAN+rVV10", "program": "The DFT code, phono3py 4.13 and FourPhonon 1.3, with our own scripts for the force constants", "known_error": "Our test against measurement left out runs that failed such a check."}, "notes": ["The crystal is taken as perfectly ordered, and any mixing of its elements on one kind of site, as in a solid solution, would usually lower the conductivity, and greatly if their masses differ widely.", "The forces are those of the antiferromagnetic state that was calculated, at 0 K. Heat that the spins carry is left out, and so is their scattering of phonons. That scattering would lower the lattice's part, above all where the spins are disordered. In our test at 300 K, MnF₂, MnO and MnTe, and NiO and Fe₂O₃ with a U, came out at 0.7 to 1.4 times their measured conductivities, but Cr₂O₃ at 3.4 times.", "An element's sites are numbered in the order in which the structure lists them.", "Wavevectors q are in the reciprocal axes of the conventional cell.", "The values leave out spin–orbit coupling.", "The remaining notes are on the crystal's structure and ground state.", "Without a U, the gap in r²SCAN+rVV10 of a compound with moments on an open d shell can be several times too narrow.", "With spin–orbit coupling a gap in r²SCAN+rVV10 is usually too narrow, so it needn't be nearer the real one than the gap without.", "The magnetic orders were compared without spin–orbit coupling, which is strong on Re, and can change which is lowest.", "r²SCAN+rVV10 can choose the wrong magnetic order, or give one to a crystal that really has none."], "caution": "Some of these results are doubtful; see the notes after them.", "values": {"conductivity_W_per_m_K": null}, "structure": {"cell": {"a": 6.472, "b": 6.933, "c": 10.589, "alpha": 71.52, "beta": 88.54, "gamma": 64.7}, "sites": [["Re", "1a", 0, 0, 0], ["Te", "2i", 0.2578, 0.5034, 0.75], ["Cl", "2i", -0.0026, 0.2408, 0.7845], ["Cl", "2i", 0.0283, 0.2646, 0.4342], ["Cl", "2i", 0.0789, 0.2218, 0.1018], ["Cl", "2i", 0.3989, 0.7818, 0.0104], ["Cl", "2i", 0.4383, 0.7429, 0.6941], ["Cl", "2i", 0.4897, 0.2633, 0.6387]], "relaxed_in": "r²SCAN+rVV10", "starting_structure": "a calculated one from the Materials Project"}, "ground_state": {"method": "r²SCAN+rVV10", "program": "dft", "energy_above_hull_meV_per_atom": 0, "magnetic_order": "antiferromagnetic"}, "notes_on_the_results": {"notes": ["The conductivity isn't settled, since much of the heat would pass by tunnelling between modes, which this method overestimates in a crystal of weakly bound layers, chains or molecules.", "The solution itself came to 0.44 W/(m K), as a mean over directions. That and the figures below may be far off, and count as no values. The force constants were fitted to the forces in 70 randomly displaced supercells, with Born charges found by perturbation theory with PBEsol+U, on the crystal as relaxed in that, with a U of 2.5 eV on Re.", "By direction, the solution came to 0.51 W/(m K) along a, 0.47 along b and 0.37 along c, and its principal values are 0.35, 0.46 and 0.52. The lowest lies 11° from the normal to a and b. The lowest isn't settled, since much of it is tunnelling between modes, which this method overestimates across weakly bound layers or chains. The middle principal value, 0.46, may be too high, since 31% of it is tunnelling between modes, which this method overestimates across weakly bound chains or molecules.", "The heat capacity is 1.43 MJ/(m³ K). In displacements as large as classical thermal motion's, the cubic forces are 18% of the harmonic ones. The strongest bonds set that figure, which says little of a loosely held atom. Over all the modes, most of which carry little heat, the phonons' widths are on average 4.6% of their frequencies. Four-phonon collisions make 17% of the scattering of those that carry the heat.", "Half of the heat is carried by phonons below 23 cm⁻¹, and nine tenths below 93, in a spectrum that reaches 366 and whose widest gap runs from 200 to 280. Half is carried by free paths of over 6.7 nm, in modes that hold 1.1% of the heat capacity. Half is carried by phonons that are faster than 1.4 km/s, and half by those that live longer than 4.6 ps. These medians follow whichever modes still carry the heat, so more scattering can raise them.", "By frequency, in steps of 20 cm⁻¹ from zero, the shares of the heat are 43, 35, 7, 4, 2, 1, 1, 1, 1 and 1%, with 5% above 200. By branch, counted from the lowest at each wavevector, the first 6 carry 26, 27, 22, 5, 2 and 2%, and the other 39 together 16%.", "These are the 8 modes with the largest shares of the heat on this mesh of 567 wavevectors, each with its number of equivalent wavevectors, its frequency, speed and lifetime, and their joint share: branch 3 at q = (1/9, 1/9, 0), ×2, 18 cm⁻¹, 2.6 km/s, 12 ps, 1.8%; branch 3 at q = (0, 0, 1/7), ×2, 12 cm⁻¹, 2.6 km/s, 16 ps, 1.8%; branch 2 at q = (0, 0, 1/7), ×2, 7 cm⁻¹, 1.9 km/s, 30 ps, 1.8%; branch 3 at q = (1/9, 0, 0), ×2, 17 cm⁻¹, 2.6 km/s, 11 ps, 1.6%; branch 3 at q = (0, 1/9, 0), ×2, 16 cm⁻¹, 2.5 km/s, 9.7 ps, 1.3%; branch 1 at q = (1/9, 0, 0), ×2, 8 cm⁻¹, 1.4 km/s, 29 ps, 1.3%; branch 2 at q = (1/9, 0, 0), ×2, 10 cm⁻¹, 1.6 km/s, 22 ps, 1.2%; branch 3 at q = (1/9, 0, −1/7), ×2, 18 cm⁻¹, 2.4 km/s, 10 ps, 1.1%. The modes nearest Γ also stand for the longer waves that the mesh misses, so their shares, and those of the lowest frequencies, depend on the mesh. The four-phonon rates are sampled at random, so the lifetime and share of a mode that is scattered mostly that way can be far off.", "It would be 17% higher without four-phonon scattering, 2% higher with one isotope of each element, and the same by relaxation times, which treat every collision as resisting the flow. Tunnelling between modes gives 28% of it, or 0.12 W/(m K), which is left out of the shares of the heat above. Our own correction for the longest sound waves, which phono3py's mesh samples poorly, gives 9% of the conductivity. In grains of 100 nm, whose walls scatter every phonon, it is 0.40 W/(m K), or 91% as much. That includes 0.12 W/(m K) of tunnelling, which was calculated again with the walls' scattering added to the modes' widths. Of the heat in those grains, tunnelling aside, half is carried below 25 cm⁻¹ and nine tenths below 102, and the lowest three branches carry 72%. Tunnelling isn't calculated again for the mean values without four-phonon scattering and with one isotope of each element, but is held at 0.12 W/(m K).", "By the fitted force constants, the lowest optical mode at Γ is 37 cm⁻¹, with 51% of its kinetic energy on Cl (13% on Cl5 and 12% on Cl2) and 49% on Te; and the lowest mode of the waves that double the cell, at q = (0, 0, 1/2), is 14 cm⁻¹, moving the atoms mostly along a, with 48% of its kinetic energy on Cl, 28% on Te and 24% on Re. Under 40 cm⁻¹ the fit can be off by tens of cm⁻¹, and can hide a weak instability. A mode can be low because its atoms are heavy, so these shares needn't show which atom is held most loosely.", "At 300 K its phonons are strongly damped. Heat then also shifts their frequencies, which is left out, and can change the value by a third or more.", "A separate calculation of its harmonic spectrum, by frozen waves, found no imaginary mode at its own wavevectors.", "The remaining notes are on the crystal's structure and ground state.", "The ground state's band edges weren't searched for again with spin–orbit coupling, so its gap with that may be too wide."]}, "run_times": {"this_property": ["Drawing of randomly displaced supercells: 3 s on 4 vCPUs (AMD EPYC).", "r²SCAN+rVV10 single point, 74 runs (spin-polarised): from 26 s (120 atoms, 2 k-points) to 4.9 min (150 atoms, 2×2×2 k-mesh) on 16 vCPUs, summing to 1.9 h.", "PBEsol+U single point (30 atoms, 12 k-points, spin-polarised): 16 s on 16 vCPUs (Intel Xeon).", "PBEsol+U relaxation, 2 runs (30 atoms, spin-polarised): 33 s (54 k-points, 2 steps) and 84 s (12 k-points, 13 steps) on 16 vCPUs (Intel Xeon).", "PBEsol+U single point with band energies, 3 runs (30 atoms, 54 k-points, spin-polarised): from 55 s (bands at 15 k-points) to 83 s (bands at 87 k-points) on 16 vCPUs, summing to 3.6 min.", "PBEsol+U DFPT permittivity and Born charges with their ground state (30 atoms, 24 k-points, further k-points of its own for the field's response, spin-polarised): 3.0 min on 16 vCPUs (Intel Xeon).", "phono3py and FourPhonon, phonon Boltzmann transport with three-phonon scattering and randomly sampled four-phonon processes, after a fit of force constants to given forces (15 atoms, 567 three-phonon q-points): 11 min on 16 vCPUs (AMD EPYC).", "Together these used 35 vCPU-hours."]}}